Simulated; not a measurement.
{"formula": "CsErP4O12", "space_group": "P2_1/c", "property": "effective masses", "method": {"name": "r²SCAN without spin–orbit coupling or phonons, as the bare bands' conductivity masses, averaged over each edge's carriers at 300 K", "program": "Our DFT code and BoltzTraP2 26.3.1"}, "notes": ["A carrier's mass is the harmonic mean over directions.", "The distance to the next band is the least at one k-point, among the states within 0.1 eV of the edge.", "A density-of-states mass gives the effective density of states at 300 K, and can lie under the conductivity mass where a band isn't parabolic.", "Real 4f levels, which are left out, can lie within the gap, and then take the place of a band edge.", "Coordinates of k are in the reciprocal axes of the conventional cell.", "The remaining notes are on the crystal's structure and ground state.", "Er is calculated as trivalent, with its 4f electrons held in the core, so their moment and levels are left out. Its PAW file is pslibrary's, regenerated with an added f projector that was set by agreement with VASP.", "The gap in r²SCAN is usually too narrow, but the 4f levels that are left out, above all Pr's and Tb's, can really lie inside a wide gap, and make the real one narrower still."], "caution": "Some of these results are doubtful; see the notes after them.", "values": {"electron_mass_mₑ": 0.52, "electron_masses_by_direction_mₑ": {"at 6° from c": 0.51, "along b": 0.52, "at 6° from the normal to the bc plane": 0.54}, "electron_density_of_states_mass_mₑ": 0.51, "effective_density_of_conduction_states_at_300_K_per_cm3": 9.2e+18, "conduction_bottom_at": "Γ", "distance_to_the_next_conduction_band_eV": 0.6, "hole_mass_mₑ": 29, "hole_masses_by_direction_mₑ": {"at 4° from a": 17, "along b": 42, "at 4° from the normal to the ab plane": 46}, "hole_density_of_states_mass_mₑ": 14, "effective_density_of_valence_states_at_300_K_per_cm3": 1.3e+21, "valence_top_at": "near k = (0.19, 0, 0.22)", "distance_to_the_next_valence_band_eV": 0.0}, "structure": {"cell": {"a": 10.209, "b": 8.83, "c": 12.809, "beta": 123.39}, "sites": [["Cs", "4e", 0.2178, 0.0642, 0.0408], ["Er", "4e", 0.3161, 0.7267, 0.8191], ["P", "4e", 0.0302, 0.0264, 0.2876], ["P", "4e", 0.1995, 0.6117, 0.0277], ["P", "4e", 0.3305, 0.1724, 0.3715], ["P", "4e", 0.391, 0.0905, 0.7437], ["O", "4e", 0.0402, 0.5472, 0.907], ["O", "4e", 0.0799, 0.5852, 0.7281], ["O", "4e", 0.1274, 0.5956, 0.2934], ["O", "4e", 0.1603, 0.1583, 0.3509], ["O", "4e", 0.1633, 0.7137, 0.1012], ["O", "4e", 0.2707, 0.0463, 0.6003], ["O", "4e", 0.2835, 0.2078, 0.7609], ["O", "4e", 0.2964, 0.6728, 0.9834], ["O", "4e", 0.3748, 0.0277, 0.3396], ["O", "4e", 0.4238, 0.5442, 0.3242], ["O", "4e", 0.4346, 0.2445, 0.4955], ["O", "4e", 0.4757, 0.6758, 0.7437]], "relaxed_in": "r²SCAN", "starting_structure": "a calculated one from the Materials Project"}, "ground_state": {"method": "r²SCAN", "program": "our DFT code", "energy_above_hull_meV_per_atom": 0, "magnetic_order_without_4f_moments": "none"}, "notes_on_the_results": {"notes": ["The valence band comes within 0.02 eV of its top at Γ too."], "on_the_method": {"known_error": "We have no test on bands as narrow as its holes', whose masses depend strongly on the functional, and whose real carriers often hop as small polarons."}}, "run_times": {"this_property": ["Our DFT code, r²SCAN single point with band energies, 6 runs (72 atoms, 18 k-points): from 20 s (bands at 1 k-point) to 3.3 min (bands at 320 k-points) on 16 vCPUs (AMD EPYC), summing to 10 min.", "BoltzTraP2, band interpolation and Boltzmann transport (72 atoms, 17 bands, 223 irreducible k-points): 3 s on 4 vCPUs (AMD EPYC).", "Together these used 2.8 vCPU-hours."]}}